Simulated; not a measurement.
{"formula": "Be2TeSe", "space_group": "I-42d", "property": "point defect", "of": {"defect": "Se vacancy"}, "method": {"name": "HSE06 supercell at one k-point, with the atoms held where r²SCAN left them after a search in PBEsol, and corrected for its size", "program": "VASP 6.6.1, with our DFT code for the band gap and the permittivities, and pydefect 0.10.1 for the correction", "known_error": "Seven anion vacancies' levels were 0.5 eV from measured ones on average."}, "notes": ["The remaining notes are on the crystal's structure and ground state.", "The gap in r²SCAN is typically 20 to 30% too narrow, by our tests.", "With spin–orbit coupling a gap in r²SCAN is usually too narrow, so it needn't be nearer the real one than the gap without."], "caution": "Some of these results are doubtful; see the notes after them.", "values": {"host_band_gap_eV": 2.95, "stable_charges": [2, 1, 0, -2], "transition_levels": [{"charges": "+2/+1", "above_valence_band_eV": 1.45, "below_conduction_band_eV": 1.51}, {"charges": "+1/0", "above_valence_band_eV": 1.47, "below_conduction_band_eV": 1.48}, {"charges": "0/-2", "above_valence_band_eV": 2.55, "below_conduction_band_eV": 0.4}]}, "structure": {"cell": {"a": 5.412, "c": 10.811}, "sites": [["Be", "8d", 0.2779, 0.25, 0.125], ["Te", "4a", 0, 0, 0], ["Se", "4b", 0, 0, 0.5]], "relaxed_in": "r²SCAN", "starting_structure": "a calculated one from the Alexandria database"}, "ground_state": {"method": "r²SCAN", "program": "our DFT code", "energy_above_hull_meV_per_atom": 28, "magnetic_order": "none"}, "notes_on_the_results": {"notes": ["Charges from +2 to −4 were calculated, in a supercell of 48 atoms whose images lie 10.1 Å apart. There, at one mean-value k-point, away from Γ, VASP relaxed 20 defect structures with PBEsol, and then, with r²SCAN, the best at each charge that the defect held. A relaxation stops, often at its first step in the second functional, once it is predicted to gain under 4 meV more in the first or 8 meV in the second, and that gain is counted. One that runs out of steps may have up to 50 meV left. The size correction (after Kumagai and Oba) uses a static permittivity of 8.0.", "VASP then ran HSE06 on six of the defect's structures and on the perfect cell, with the atoms held. Those are the states that were stable in r²SCAN or might become so, and the hybrid hasn't tested any other charge. The valence-band top is the perfect cell's highest level, moved by r²SCAN's step from its k-point to the true top, and the gap of 3.0 eV is HSE06's by our DFT code. These values leave out spin–orbit coupling, which narrows the ground state's gap by 0.19 eV.", "As the Fermi level rises through the gap, the defect's charge goes from +2 to +1, then 0, then −2. (+2/+1) lies 1.45 eV above the valence-band top and 1.51 eV below the conduction-band bottom. (+1/0) lies 1.47 eV above the valence-band top and 1.48 eV below the conduction-band bottom. (0/−2) lies 2.55 eV above the valence-band top and 0.40 eV below the conduction-band bottom. It takes more than one electron at once (negative U), and there the charge −1 lies 0.26 eV higher.", "Counting from the valence-band top, the study from r²SCAN's energies, in the same gap, has (+2/+1) at 1.35 eV; (+1/0) at 1.44 eV; (0/−2) at 2.54 eV.", "At a charge of +2, its 4 nearest Be (at first 2.26 Å away) move about 0.6 Å outwards. At a charge of +1, with one unpaired electron and 71% of the atoms' spin on four Be, its 4 nearest Be (at first 2.26 Å away) move about 0.25 Å outwards. At a charge of 0, its 4 nearest Be (at first 2.26 Å away) move about 0.15 Å inwards. At a charge of −2, one Be atom nearby moves 2.3 Å, into the empty site, and then has 3 Be at 2.05 to 2.33 Å.", "At a charge of −2 it has in effect become Be on Se's site beside a vacancy of Be. No barrier to that change was calculated, so a plain vacancy may persist, with other levels. Only the nearest neighbours are listed, so longer bonds may be left out.", "The charge +1 is stable by only 0.01 eV, which is within this method's error, so it may not be stable at all. HSE06 often makes so wide a gap too narrow, by a few tenths of an eV or, in the widest, by over 2 eV, so levels may lie further from one edge or both than is given, and one just inside the true gap may be missed."]}, "run_times": {"this_property": ["Our DFT code, r²SCAN single point (8 atoms, 75 k-points): 6 s on 4 vCPUs (Intel Xeon Platinum 8375C).", "Our DFT code, HSE06 single point with band energies (8 atoms, 75 k-points, bands at 1 k-point): 41 s on 16 vCPUs (AMD EPYC).", "Our DFT code, r²SCAN single point with band energies (8 atoms, 147 k-points, bands at 4 k-points): 9 s on 4 vCPUs (AMD EPYC).", "Our DFT code, r²SCAN DFPT Γ-point phonons, permittivity and Born charges with their ground state (8 atoms, 5×5×5 k-mesh, further k-points of its own for the field's response): 16 s on 16 vCPUs (AMD EPYC).", "pydefect, finite-size charge corrections, 27 runs: 2 to 3 s each on 4 vCPUs (AMD EPYC), summing to 60 s.", "Its runs, timed or not, include those on the perfect crystal, and the semilocal search for the defect's structures."]}}